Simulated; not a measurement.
{"formula": "Ag3(PO4)2", "space_group": "P1", "property": "orbital make-up of the electronic states", "method": {"name": "r²SCAN, with Löwdin's projections of the states", "program": "our DFT code", "known_error": "In our tests on 61 crystals, our DFT code and VASP agreed within 0.05 eV on a centre and 1 point on a share nine times in ten, but another choice of orbitals often changes a share by 10 to 60% of itself, and typically moves a centre by 0.1 eV, or by 0.3 for an early metal's d and 0.7 for a metal's p."}, "notes": ["Our DFT code projects the states on free atoms' orbitals, made orthogonal by Löwdin's method, and our own script averages over energy, so counts and shares are approximate.", "A shell's centre is the mean energy of the middle 80% of its filled states, over all its element's atoms, and its marks are the means around their 10% and 90% points. Its count includes its share of the bonds, so a formally empty shell has one too.", "What a shell has below the lowest energy that is counted, as in the 2s bands of N, O and F, is left out, so its count can be short.", "Energies are from the valence-band top, and states are counted down to −12 eV. A shell may have gaps between its marks, so its centre is a mean and needn't be a level. Weight in a distant band can pull a mark far out, and the centre too.", "The shares of the highest filled and the lowest empty state are means over any states that are degenerate with them. Those within 0.3 eV can differ, since a flatter band nearby can outweigh that state.", "The rest of the states lies in shells that aren't named, such as most elements' outer s, or in no orbital, as between the atoms. Most metals' empty p shells aren't projected on, so their neighbours' counts and shares take in part of that weight.", "The remaining notes are on the crystal's structure and ground state.", "r²SCAN can choose the wrong magnetic order, or give one to a crystal that really has none."], "caution": "The crystal's structure or ground state is in some doubt; see the notes after the results.", "structure": {"cell": {"a": 5.703, "b": 5.78, "c": 5.816, "alpha": 85.1, "beta": 83.94, "gamma": 84.74}, "sites": [["Ag", "1a", 0, 0, 0], ["Ag", "1a", 0.2454, 0.4762, 0.2244], ["Ag", "1a", 0.5534, 0.7105, 0.6893], ["P", "1a", 0.0397, 0.5059, 0.7184], ["P", "1a", 0.4972, 0.9719, 0.1852], ["O", "1a", 0.1399, 0.3511, 0.9226], ["O", "1a", 0.2566, 0.5985, 0.5587], ["O", "1a", 0.3047, 0.1059, 0.3354], ["O", "1a", 0.3547, 0.8181, 0.0328], ["O", "1a", 0.6415, 0.1354, 0.0147], ["O", "1a", 0.6655, 0.8057, 0.3203], ["O", "1a", 0.8876, 0.7202, 0.818], ["O", "1a", 0.8943, 0.3818, 0.5773]], "relaxed_in": "r²SCAN", "starting_structure": "a calculated one from the Materials Project"}, "values": {"filled_shells": {"Ag 4d": {"electrons_per_atom": 9.5, "centre_eV": -2.83, "lower_mark_eV": -5.1, "upper_mark_eV": -1.2}, "P 3p": {"electrons_per_atom": 1.1, "centre_eV": -5.46, "lower_mark_eV": -6.9, "upper_mark_eV": -2.2}, "O 2p": {"electrons_per_atom": 5.0, "centre_eV": -3.55, "lower_mark_eV": -6.9, "upper_mark_eV": -0.9}}, "shares_within_0.3_eV_of_the_valence_band_top_percent": {"O 2p": 61, "Ag 4d": 34, "P 3p": 1, "the rest": 4}, "shares_within_0.3_eV_of_the_conduction_band_bottom_percent": {"O 2p": 48, "Ag 4d": 46, "P 3p": 1, "the rest": 5}, "shares_of_the_highest_filled_state_percent": {"O 2p": 64, "Ag 4d": 33, "the rest": 3}, "shares_of_the_lowest_empty_state_percent": {"Ag 4d": 50, "O 2p": 43, "P 3p": 2, "the rest": 6}}, "ground_state": {"method": "r²SCAN", "program": "our DFT code", "energy_above_hull_meV_per_atom": 92, "magnetic_order": "antiferromagnetic"}, "notes_on_the_results": {"notes": ["The remaining notes are on the crystal's structure and ground state.", "The crystal's relaxation began in space group R3 with 13 atoms in the primitive cell, and didn't keep that symmetry.", "Another structure of this formula, one built by analogy with a form of Cr₃P₂O₈, in space group P2_1/c, lies 70 meV per atom below the crystal.", "Without a U, the gap in r²SCAN of a compound with moments on an open d shell can be several times too narrow."]}, "run_times": {"this_property": ["Our DFT code, r²SCAN single point with density of states (26 atoms, 75 k-points, 500-point k-mesh for the density of states, spin-polarised): 3.7 min on 16 vCPUs (AMD EPYC)."]}}